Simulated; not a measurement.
{"formula": "Ra4UN4", "space_group": "C2/m", "property": "band gap", "method": {"name": "HSE06, without phonons or spin–orbit coupling", "program": "dft", "known_error": "In our tests HSE06 closed several narrow gaps, of up to 0.3 eV, and an optical one of 0.75 eV. A zero can also be false where the real crystal has a lower symmetry."}, "notes": ["The calculation keeps the crystal's symmetry, so it could miss a gap that needs orbitals or charges to order, or atoms to pair.", "The remaining notes are on the crystal's structure and ground state.", "Nearly all the compounds of Ra from which the hull is built are copies of like elements' compounds, so a missing competing phase is likelier than usual.", "In our tests against measurement, r²SCAN bound U₂N₃ too strongly, by 0.12 to 0.15 eV per atom, though it had UN's formation energy right.", "DFT can miss strong correlation in the 5f bands of uranium, so the real states at the Fermi level may be quite different."], "caution": "Some of these results are doubtful; see the notes after them.", "structure": {"cell": {"a": 13, "b": 3.792, "c": 11.006, "beta": 112.32}, "sites": [["Ra", "4i", 0.222, 0, 0.834], ["Ra", "4i", 0.4247, 0, 0.6747], ["U", "2a", 0, 0, 0], ["N", "4i", 0.1218, 0, 0.1802], ["N", "4i", 0.4157, 0, 0.0611]], "relaxed_in": "r²SCAN+rVV10", "starting_structure": "a guess, made by putting other elements into another crystal's structure, with its cell estimated from like compounds, by learned potentials and a fit to DFT's volumes"}, "values": {"band_gap_eV": 0.0}, "ground_state": {"method": "r²SCAN+rVV10", "program": "dft", "energy_above_hull_meV_per_atom": 0, "band_gap_eV": 0.0, "band_gap_with_spin_orbit_eV": 0.0, "magnetic_order": "ferromagnetic", "kind_of_order_is_decided_in_this_method": false}, "notes_on_the_results": {"notes": ["HSE06 loses the moments that r²SCAN+rVV10 has, so its result is for a state without any.", "The remaining notes are on the crystal's structure and ground state.", "The magnetic order is undecided, since no order with opposed spins was tried. DFT often gives a metal weak moments that the real one lacks, so this one's may not be real."]}, "run_times": {"this_property": ["HSE06 single point with band energies (9 atoms, 100 k-points, bands at 6 k-points, spin-polarised): 23 min on 32 vCPUs (Intel Xeon).", "PBEsol+U single point, 2 runs (9 atoms, 15 k-points, spin-polarised): 19 s to 3.1 min each on 4 vCPUs (Intel Xeon).", "HSE06 single point (9 atoms, 100 k-points, spin-polarised): 4.8 h on 16 vCPUs (Intel Xeon).", "Together these used 89 vCPU-hours."]}}